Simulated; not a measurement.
{"formula": "La2MgZnTe5", "space_group": "Cmc2_1", "property": "point defect", "of": {"defect": "Ca on La's site", "site": ["La", "4a", 0, 0.1132, 0]}, "method": {"name": "r²SCAN+rVV10 supercell at one k-point, searched from several starting structures in PBEsol, corrected for its size, and set against HSE06's band edges", "program": "VASP 6.6.1, with our DFT code for the band edges and the permittivity, and pydefect 0.10.1 for the correction", "known_error": "Twenty-four acceptors' levels were 0.26 eV from measured ones on average, and mostly too deep; formation energies were 0.5 eV off for Schottky and Frenkel pairs, nearly all in halides, and a like calculation of neutral oxygen vacancies was 0.8 eV off."}, "notes": ["Only the nearest neighbours are listed, so longer bonds may be left out.", "The remaining notes are on the crystal's structure and ground state.", "Without spin–orbit coupling, a narrow gap in r²SCAN+rVV10 of a compound of Sb, Te, Hg or Tl can be too wide as well as too narrow.", "With spin–orbit coupling a gap in r²SCAN+rVV10 is usually too narrow, so it needn't be nearer the real one than the gap without."], "caution": "Some of these results are doubtful; see the notes after them.", "values": {"host_band_gap_eV": 1.37, "stable_charges": [0, -1], "transition_levels": [{"charges": "0/-1", "above_valence_band_eV": 0.02, "below_conduction_band_eV": 1.36, "kind": "shallow acceptor"}], "formation_energy_with_fermi_level_at_valence_band_top_eV": {"0": 1.1, "-1": 1.12}, "formation_energy_with_fermi_level_in_mid_gap_eV": 0.44, "growth_for_these_energies": {"favours_the_defect": "most", "chemical_potentials_from_elements_at_0_K_eV": {"Ca": -3.39, "La": -4.02}, "in_equilibrium_with": ["the phases into which the crystal would decompose, in its place", "solid La₂Te₃ (structure by analogy)", "solid CaTe from the Materials Project", "solid La₆Te₁₁ from our own calculations"]}}, "structure": {"cell": {"a": 4.366, "b": 19.011, "c": 12.95}, "sites": [["La", "4a", 0, 0.1132, 0], ["La", "4a", 0, 0.1307, 0.3839], ["Mg", "4a", 0, 0.2025, 0.6738], ["Zn", "4a", 0, 0.4367, 0.2318], ["Te", "4a", 0, 0.0468, 0.6246], ["Te", "4a", 0, 0.2861, 0.0231], ["Te", "4a", 0, 0.3103, 0.3335], ["Te", "4a", 0, 0.3544, 0.688], ["Te", "4a", 0, 0.4977, 0.9078]], "relaxed_in": "r²SCAN+rVV10", "starting_structure": "a calculated one from the Alexandria database"}, "ground_state": {"method": "r²SCAN+rVV10", "program": "our DFT code", "energy_above_hull_meV_per_atom": 21, "magnetic_order": "none"}, "notes_on_the_results": {"notes": ["Charges from +1 to −1 were calculated, in a supercell of 54 atoms whose images lie 11.5 Å apart. There, at one mean-value k-point, away from Γ, VASP relaxed nine defect structures with PBEsol, and then, with r²SCAN+rVV10, the best at each charge that the defect held. A relaxation stops, often at its first step in the second functional, once it is predicted to gain under 4 meV more in the first or 8 meV in the second, and that gain is counted. One that runs out of steps may have up to 50 meV left. The size correction (after Kumagai and Oba) uses a static permittivity of 19 to 20 by axis. Of two sites it is on the one that is lowest at a charge of −1, by 0.02 eV in PBEsol. Its other charges were started only there, and on another site its levels may differ.", "Aligned by the mean electrostatic potential, HSE06's valence-band top lies 0.24 eV below r²SCAN+rVV10's, and its conduction-band bottom 0.07 eV above r²SCAN+rVV10's, whose gap is 1.06 eV with the supercell's settings. These values leave out spin–orbit coupling, which narrows the ground state's gap by 0.20 eV. Unless it is said below, a deep level stays put while those edges move, so its depth changes by that edge's shift.", "The level (0/−1) is shallow: no deeper state of its hole was found by a search that began in PBEsol, and a hydrogen-like model with a calculated band mass of 0.53 free-electron masses binds it by roughly 0.019 eV.", "At a charge of −1, it has 8 Te at 3.25 to 3.47 Å, where La had 8 Te at 3.30 to 3.44 Å.", "These energies put the crystal 21 meV per atom above its competing phases of other formulas, which is within the functional's error, so it is taken as level with them, which narrows the chemical potentials' range or fixes them.", "Much of the conduction-band bottom lies on La, whose 4f levels r²SCAN+rVV10 misplaces, so the defect's levels are less sure than usual.", "With the Fermi level less than 0.25 eV below the conduction-band bottom its energy is below zero, so it would form until it had pushed the Fermi level back."]}, "run_times": {"this_property": ["Our DFT code, r²SCAN single point, 2 runs (18 atoms): 21 s (20 k-points) and 51 s (80 k-points) on 4 vCPUs (AMD EPYC).", "Our DFT code, r²SCAN single point with band energies (18 atoms, 20 k-points, bands at 48 k-points): 22 s on 16 vCPUs (AMD EPYC).", "Our DFT code, r²SCAN single point with band energies, 2 runs (18 atoms): 28 s (60 k-points, bands at 4 k-points) and 34 s (20 k-points, bands at 16 k-points) on 4 vCPUs (AMD EPYC).", "Our DFT code, HSE06 single point with band energies (18 atoms, 48 k-points, bands at 1 k-point): 13 min on 32 vCPUs (AMD EPYC).", "Our DFT code, r²SCAN DFPT Γ-point phonons, permittivity and Born charges with their ground state (18 atoms, 81 k-points, further k-points of its own for the field's response): 5.0 min on 16 vCPUs (AMD EPYC).", "pydefect, finite-size charge corrections, 8 runs: 2 s each on 4 vCPUs (Intel Xeon), summing to 16 s.", "Its runs, timed or not, include those on the perfect crystal, and any on an element, but not those behind its hull of competing phases."]}}